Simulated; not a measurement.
{"formula": "Cu3TeS4", "space_group": "Pmn2_1", "property": "Bader charges", "method": {"name": "r²SCAN, with Bader's analysis of the density", "program": "our DFT code", "known_error": "In our tests on over 100 crystals, our DFT code's and VASP's mean charges of an element differed by 0.01 e in the median, and by about 0.3 e at most, in perchlorates, where our DFT code's match a calculation with all the electrons."}, "notes": ["Sites are numbered by element in the order of the structure's list, and are given only where an element's atoms differ by 0.05 e or more.", "A Bader charge is not an oxidation state: in a salt it's usually smaller, and in an alloy it also counts how the atoms share the space.", "Our own script averages the atoms' charges, and gives any maximum of the density on a bond between two like atoms of a non-metal or metalloid to those atoms.", "Electrons between the atoms, as in an electride, count as an atom's unless the density has a maximum there.", "The values leave out spin–orbit coupling."], "structure": {"cell": {"a": 7.532, "b": 6.486, "c": 6.48}, "sites": [["Cu", "2a", 0, 0.1762, 0], ["Cu", "4b", 0.2494, 0.6688, 0.0035], ["Te", "2a", 0, 0.8304, 0.5068], ["S", "2a", 0, 0.1942, 0.6497], ["S", "2a", 0, 0.841, 0.0829], ["S", "4b", 0.2269, 0.3516, 0.1549]], "relaxed_in": "r²SCAN", "starting_structure": "a calculated one from the Alexandria database"}, "values": {"mean_charges_e": {"Cu": 0.6, "Te": 1.02, "S": -0.7}, "charges_of_unlike_sites_e": {"S1": -0.68, "S2": -0.75, "S3": -0.69}, "mean_basin_volumes_Å3": {"Cu": 13.3, "Te": 25.3, "S": 23.2}}, "ground_state": {"method": "r²SCAN", "program": "our DFT code", "energy_above_hull_meV_per_atom": 75, "magnetic_order": "none"}, "run_times": {"this_property": ["Our DFT code, r²SCAN single point with Bader charges (16 atoms, 300 k-points): 36 s on 16 vCPUs (Intel Xeon)."]}}